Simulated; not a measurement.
{"material": "amorphous Sn₅₂Ge₂₈W₂₀ oxide", "nominal_atomic_percent": {"Ge": 8.75, "O": 68.75, "Sn": 16.25, "W": 6.25}, "how_its_cells_were_made": "The learned potential PET-MAD-S 1.6 cooled 6 melts of about 100 atoms (starting temperature 3400 to 3800 K) at 75 to 84 K/ps, with its pressure corrected to DFT's, to 45% of their starting temperature, and then to 300 K in a few ps. VASP, in r²SCAN+rVV10 without spin, then relaxed each glass's atoms and volume at 0 K. Springs kept the hot anions from pairing. So fast a quench leaves more disorder than a real glass has, and the composition may really crystallise or unmix.", "cell": "Number 6 of 6. One cell's values scatter about the glass's.", "atoms_in_the_cell": {"Ge": 9, "O": 68, "Sn": 16, "W": 6}, "structure": {"method": "A learned potential's quench, last relaxed in r²SCAN+rVV10 by our DFT code.", "cubic_cell_side_angstrom": 10.96, "positions_angstrom": {"Ge": [[10.64, 5.08, 10.9], [7.68, 1.89, 1.02], [8.78, 6.03, 4.24], [2.81, 4.68, 4.12], [1.03, 4.16, 8.29], [3.04, 1.88, 9.03], [3.15, 8.29, 0.43], [8.69, 1.34, 9.08], [5.86, 2.56, 7.82]], "O": [[8.7, 4.98, 2.81], [2.93, 0.19, 8.79], [1.97, 5.54, 8.66], [0.59, 1.76, 2.7], [9.6, 9.49, 6.33], [4.3, 3.79, 4.5], [7.78, 3.47, 0.19], [8.15, 7.66, 4.08], [5.47, 6.5, 5.76], [5.1, 4.6, 10.11], [5.66, 4.07, 7.05], [3.11, 2.81, 2.06], [2.63, 5.65, 5.61], [4.29, 0.68, 2.82], [10.76, 3.97, 9.55], [6.79, 8.87, 5.96], [0.32, 4.36, 1.38], [3.01, 5.84, 2.86], [9.15, 5.92, 0.32], [1.24, 7.75, 4.33], [5.1, 1.44, 6.64], [6.43, 10.67, 10.74], [9.01, 8.06, 9.68], [5.78, 8.29, 9.55], [2.6, 1.64, 4.69], [6.07, 10.64, 8.27], [10.48, 5.78, 4.42], [0.06, 9.38, 10.95], [4.79, 2.22, 9.17], [7.34, 0.53, 2.3], [2.69, 2.81, 10.46], [3.93, 8.21, 4.59], [5.47, 4.33, 1.72], [6.55, 2.58, 4.4], [10.64, 6.66, 7.55], [0.41, 6.73, 10.56], [8.31, 9.04, 0.81], [5.8, 1.79, 0.89], [0.4, 4.13, 6.62], [10.01, 8.05, 2.17], [4.13, 8.17, 2.19], [6.44, 9.22, 2.88], [1.8, 8.23, 1.59], [9.35, 10.69, 3.86], [7.94, 5.14, 5.45], [10.15, 1.45, 8.13], [8.8, 2.44, 2.4], [2.65, 8.47, 9.66], [3.81, 6.66, 0.12], [0.56, 0.49, 6.25], [5.11, 10.67, 4.96], [6.37, 6.6, 0.57], [0.45, 9.44, 8.39], [7.49, 2.36, 8.36], [7.07, 5.97, 8.84], [8.67, 10.54, 8.62], [4.41, 9.19, 7.15], [2.2, 0.45, 0.94], [2.01, 2.69, 7.82], [8.78, 1.13, 10.81], [7.58, 0.54, 5.93], [1.28, 3.84, 4.13], [9.96, 2.57, 4.73], [4.12, 9.79, 0.25], [2.17, 10.23, 3.41], [1.94, 7.78, 6.86], [4.35, 6.51, 8.25], [6.09, 6.1, 3.36]], "Sn": [[5.57, 10.68, 1.56], [3.83, 7.35, 6.52], [0.89, 2.36, 5.67], [4.45, 3.16, 0.41], [8.29, 1.4, 4.12], [1.14, 7.45, 8.7], [7.51, 9.34, 9.86], [4.64, 1.68, 4.62], [4.31, 9.76, 9.09], [6.03, 7.88, 4.34], [6.08, 4.61, 5.19], [4.72, 6.2, 1.85], [0.71, 6.32, 5.91], [8.52, 9.31, 2.8], [10.46, 3.53, 2.96], [7.5, 5.08, 1.18]], "W": [[10.41, 10.52, 7.42], [10.01, 8.06, 0.31], [2.29, 1.21, 2.46], [2.48, 8.5, 3.33], [5.56, 6.27, 9.56], [6.16, 10.49, 6.43]]}}, "density": {"method": "The volume that VASP's r²SCAN+rVV10 gave after the learned potential's quench.", "known_error": "It was 4% from the measured density (root mean square) in 45 oxide glasses and dense films.", "g_per_cm3": 5.98}, "thermal_conductivity": {"method": "Calculated by the harmonic theory of Allen and Feldman, in r²SCAN+rVV10 without spin, by our plane-wave PAW DFT code. That relaxed the cell's atoms again at its volume, to 0.003 eV/Å, and found its force constants by perturbation theory, at 500 eV and Γ. They were interpolated to 4×4×4 wavevectors, with the long-ranged forces of the Born charges. A mode's diffusivity sums its couplings to the others by the heat flux, and we gave that sum's delta function a Gaussian's standard deviation of 1.1 meV, which is four spacings of the lower half of the modes. The modes have Bose–Einstein statistics, and the structure is frozen at every temperature. Anharmonicity, the long free paths of sound waves, any electrons' heat and a film's interfaces are left out.", "known_error": "It usually reads low, and it failed its check on films. For about 55 bulk oxide glasses at room temperature, it gave a median 0.8 of the measured value, and 0.65 to 1.1 for eight in ten. About a quarter of those were measured as diffusivities, which we multiplied by our own heat capacities. For 19 oxide and nitride films the median was 0.8 too, but that range was 0.5 to 1.6, and it predicted the changes between one laboratory's films no better than assuming none. In–Zn and In–Ga–Zn oxides read 0.45 to 0.75, and no oxide of Hf or Zr could be checked. Other temperatures are nearly unchecked, and the cold values can be much lower still, as Si₃N₄'s was at 100 K.", "at_300_k_w_per_m_k": 0.591, "along_x_y_and_z_at_300_k_w_per_m_k": [0.537, 0.623, 0.612], "by_temperature_w_per_m_k": {"100 K": 0.331, "150 K": 0.433, "200 K": 0.504, "250 K": 0.554, "300 K": 0.591, "400 K": 0.638, "500 K": 0.665, "600 K": 0.682}}, "dielectric_response": {"method": "Perturbation theory in r²SCAN+rVV10 by our DFT code, on a shifted 2×2×2 mesh, with the ions' part from the harmonic modes at Γ. One soft mode can dominate that part in a cell.", "known_error": "These weren't themselves checked against measurements. In 356 oxide cells both constants were a median 2% above those of a method in VASP, whose static constant erred by about 25% against measured oxides. That one was 1.6 to 1.8 times too high for five of nine films with much La or Zr, and only 0.4 to 0.6 of the four highest measured constants, those of Nb₂O₅, SrTa₂O₆, LaLuO₃ and a bismuth borate.", "electronic_dielectric_constant": 3.82, "static_dielectric_constant": 12.0, "mean_born_charges_e": {"Ge": 3.5, "O": -1.91, "Sn": 4.24, "W": 5.07}}, "run_times": ["r²SCAN+rVV10 relaxation, perturbation theory with a field and Allen–Feldman sums in our DFT code (99 atoms): 607 s on 16 vCPUs (AMD EPYC)."]}